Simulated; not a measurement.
{"series": "A metal's adatom takes a ligand from the terrace and desorbs (the metal and its face: Ti on Ti(0001); the element that it takes: Cl; the atoms of that element that it already has: 1; its other ligands, which are O atoms: 0)", "what_changes": "the atoms of that element on the cell's terrace", "about": "These values are gathered from the members' own records, and the series may have further members that aren't given here. A pair of members is compared in the methods that have both. The methods disagree on it if two put it in opposite orders, each by more than any stated margin, and it's otherwise too close to tell if one is within that margin. Signs are counted likewise. A percentage is null where the mean size is within the margin. Agreement between methods doesn't show that they're right.", "quantities": [{"quantity": "the barrier to the ligand's uptake, from the lowest earlier minimum, in eV", "methods_and_checks": ["Plane-wave PAW DFT on slabs in the DFT code, with no zero-point terms. A learned potential proposed the structures, r²SCAN+rVV10 converged them, and any other method is a single point on those. This sort of step hasn't been checked against measurements. In a related check of 14 measured bonds of H, O, Cl and I atoms to metals, r²SCAN+rVV10 overbound by a mean 12% (28% in the four with a halogen), where RPBE erred by 5%. The methods' agreement is therefore also counted without them. Each member's path starts from just one arrangement. So a difference of several tenths of an eV, or as much as a barrier itself, may only reflect the side from which the ligand comes, or a missed path."], "members": [{"member": "1", "note": "Its own record lists a doubt. The barrier's saddle is that of the approach across the terrace, with the new bond's atoms still 3.9 Å apart.", "RPBE": 0.19}, {"member": "4", "note": "Its own record lists a doubt. It counts from a form of the surface 0.17 eV below the prepared one.", "r²SCAN+rVV10": 0.15, "rev-vdW-DF2": 0.09}, {"member": "6", "note": "Its own record lists a doubt. It counts from a form of the surface 0.20 eV below the prepared one.", "r²SCAN+rVV10": 0.3, "rev-vdW-DF2": 0.41, "RPBE": 0.26}]}, {"quantity": "the reaction energy of the ligand's uptake, to the lowest adsorbed product found, in eV", "methods_and_checks": ["Plane-wave PAW DFT on slabs in the DFT code, with no zero-point terms. A learned potential proposed the structures, r²SCAN+rVV10 converged them, and any other method is a single point on those. This sort of step hasn't been checked against measurements. In a related check of 14 measured bonds of H, O, Cl and I atoms to metals, r²SCAN+rVV10 overbound by a mean 12% (28% in the four with a halogen), where RPBE erred by 5%. The methods' agreement is therefore also counted without them."], "members": [{"member": "1", "note": "Its own record lists a doubt.", "r²SCAN+rVV10": 0.07, "rev-vdW-DF2": -0.04, "RPBE": -0.08}, {"member": "4", "note": "Its own record lists a doubt. It counts from a form of the surface 0.17 eV below the prepared one.", "r²SCAN+rVV10": 0.04}, {"member": "6", "note": "Its own record lists a doubt. It counts from a form of the surface 0.20 eV below the prepared one.", "r²SCAN+rVV10": -0.04, "RPBE": -0.08}]}, {"quantity": "the desorption energy of the lowest adsorbed product found, in eV", "methods_and_checks": ["Plane-wave PAW DFT on slabs in the DFT code, with no zero-point terms. A learned potential proposed the structures, r²SCAN+rVV10 converged them, and any other method is a single point on those. This sort of step hasn't been checked against measurements. In a related check of 14 measured bonds of H, O, Cl and I atoms to metals, r²SCAN+rVV10 overbound by a mean 12% (28% in the four with a halogen), where RPBE erred by 5%. The methods' agreement is therefore also counted without them."], "members": [{"member": "1", "note": "Its own record lists a doubt.", "r²SCAN+rVV10": 4.61, "rev-vdW-DF2": 4.95, "RPBE": 3.66}, {"member": "4", "note": "Its own record lists a doubt.", "r²SCAN+rVV10": 4.7, "rev-vdW-DF2": 5.14, "RPBE": 3.64}, {"member": "6", "note": "Its own record lists a doubt.", "r²SCAN+rVV10": 4.61, "rev-vdW-DF2": 4.9, "RPBE": 3.46}], "agreement": {"margin": 0.03, "all methods but RPBE": {"on_each_member's_sign": {"agree": 3, "disagree": 0}, "on_each_pair's_order": {"agree": 2, "disagree": 0, "too_close_to_tell": 1}}, "all methods": {"on_each_member's_sign": {"agree": 3, "disagree": 0}, "on_each_pair's_order": {"agree": 1, "disagree": 0, "too_close_to_tell": 2}}, "rev-vdW-DF2 against r²SCAN+rVV10": {"on_each_member's_sign": {"agree": 3, "disagree": 0}, "on_each_pair's_order": {"agree": 2, "disagree": 0, "too_close_to_tell": 1}, "mean_difference": 0.357, "mean_absolute_difference_as_percent_of_the_mean_size": 7.7, "mean_absolute_difference_in_changes_between_members_as_percent_of_their_mean_size": 166.7}, "RPBE against r²SCAN+rVV10": {"on_each_member's_sign": {"agree": 3, "disagree": 0}, "on_each_pair's_order": {"agree": 1, "disagree": 0, "too_close_to_tell": 2}, "mean_difference": -1.05, "mean_absolute_difference_as_percent_of_the_mean_size": 22.7, "mean_absolute_difference_in_changes_between_members_as_percent_of_their_mean_size": 222.2}}}, {"quantity": "the reaction energy, to the product in the gas, in eV", "methods_and_checks": ["Plane-wave PAW DFT on slabs in the DFT code, with no zero-point terms. A learned potential proposed the structures, r²SCAN+rVV10 converged them, and any other method is a single point on those. This sort of step hasn't been checked against measurements. In a related check of 14 measured bonds of H, O, Cl and I atoms to metals, r²SCAN+rVV10 overbound by a mean 12% (28% in the four with a halogen), where RPBE erred by 5%. The methods' agreement is therefore also counted without them."], "members": [{"member": "1", "note": "Its own record lists a doubt.", "r²SCAN+rVV10": 4.69, "rev-vdW-DF2": 4.91, "RPBE": 3.58}, {"member": "4", "note": "Its own record lists a doubt. It counts from a form of the surface 0.17 eV below the prepared one.", "r²SCAN+rVV10": 4.75, "rev-vdW-DF2": 4.93, "RPBE": 3.41}, {"member": "6", "note": "Its own record lists a doubt. It counts from a form of the surface 0.20 eV below the prepared one.", "r²SCAN+rVV10": 4.58, "rev-vdW-DF2": 5.14, "RPBE": 3.39}], "agreement": {"margin": 0.03, "all methods but RPBE": {"on_each_member's_sign": {"agree": 3, "disagree": 0}, "on_each_pair's_order": {"agree": 0, "disagree": 2, "too_close_to_tell": 1}}, "all methods": {"on_each_member's_sign": {"agree": 3, "disagree": 0}, "on_each_pair's_order": {"agree": 0, "disagree": 3}}, "rev-vdW-DF2 against r²SCAN+rVV10": {"on_each_member's_sign": {"agree": 3, "disagree": 0}, "on_each_pair's_order": {"agree": 0, "disagree": 2, "too_close_to_tell": 1}, "mean_difference": 0.32, "mean_absolute_difference_as_percent_of_the_mean_size": 6.8, "mean_absolute_difference_in_changes_between_members_as_percent_of_their_mean_size": 223.5}, "RPBE against r²SCAN+rVV10": {"on_each_member's_sign": {"agree": 3, "disagree": 0}, "on_each_pair's_order": {"agree": 1, "disagree": 1, "too_close_to_tell": 1}, "mean_difference": -1.21, "mean_absolute_difference_as_percent_of_the_mean_size": 26.0, "mean_absolute_difference_in_changes_between_members_as_percent_of_their_mean_size": 135.3}}}]}